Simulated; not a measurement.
{"formula": "CuInS2", "space_group": "I-42d", "property": "the optical frequencies, with the atoms that move in each", "method": {"name": "lattice dynamics at Γ, starting from the crystal as relaxed in vdW-DF2", "program": "VASP 6.6.1", "run_in": "vdW-DF2", "as_run": ["VASP calculated the vibrations at Γ from displacements in vdW-DF2, for the relaxed crystal."], "in_general": "The harmonic frequencies at the zone centre of the primitive cell are calculated in the ground state's own method and magnetic order, for a metal or an insulator. They leave out the longitudinal shift, anharmonicity and the rest of the zone, so they can't show that a crystal is stable. Against 15 or more crystals' measurements, r²SCAN's and HSE06's highest frequency was typically 2 or 3% off, more if soft. Our DFT code gives the force constants, or VASP the forces on displaced atoms, from which our own scripts take them. The scripts impose the crystal's symmetry and the acoustic sum rule, and find the modes."}, "notes": ["VASP calculated the vibrations at Γ from displacements in vdW-DF2, for the relaxed crystal."], "structure": {"cell": {"a": 5.745, "c": 11.572}, "sites": [["Cu", "4a", 0, 0, 0], ["In", "4b", 0, 0, 0.5], ["S", "8d", 0.2242, 0.25, 0.125]], "relaxed_in": "vdW-DF2", "starting_structure": "a measured one from the Crystallography Open Database"}, "values": {"lowest_optical_vibration_at_Γ_in_cm⁻¹": 61, "highest_vibration_at_Γ_without_the_longitudinal_shift_in_cm⁻¹": 273}, "notes_on_the_results": {"notes": ["Optical vibrations at Γ in cm⁻¹, each with the element that has the largest share of its kinetic energy: 61 (×2, 75% Cu), 66 (59% Cu), 78 (62% Cu), 79 (×2, 61% In), 115 (×2, 60% Cu), 136 (57% In), 184 (76% S), 196 (×2, 80% S), 235 (100% S), 238 (100% S), 247 (×2, 80% S), 264 (×2, 87% S), 265 (100% S), 272 (88% S), 273 (90% S).", "Each element's frequency in cm⁻¹, if one of its atoms moved in every primitive cell, all in step, with the other atoms held, as a root mean square over sites and directions: Cu 93, In 129 and S 228. The root mean square of all the frequencies at Γ, with the three acoustic ones as zero, is 180 cm⁻¹."]}, "run_times": {"this_calculation": ["VASP, vdW-DF2 forces in one displaced cell for Γ phonons, 12 runs (8 atoms, 432 k-points): 3.6 to 7.5 min each on 16 vCPUs, summing to 71 min."]}}